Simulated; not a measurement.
{"what": "The passage of one Cs atom through monolayer h-BN with a single B vacancy.", "series": ["Metals through monolayer h-BN with a single B vacancy (the metal changes)", "Cs through openings in monolayer h-BN (the opening changes)"], "method": "Plane-wave PAW DFT in our DFT code, with a smooth cutoff about 510 eV, Gaussian smearing of 0.01 eV, a dipole correction and a search for lower electronic states at each minimum and top. Structures, and every value that names no other method, are from r²SCAN+rVV10 on Γ alone, at its own lattice constant. The values of HSE06+rVV10, rev-vdW-DF2, RPBE are single points at those structures, and not their own minima or saddles. HSE06's rVV10 has our DFT code's own fitted damping. RPBE has no dispersion. The periodic cell is neutral, with one guest, and the sheet free-standing, with no substrate, metal film or field. Energies are static, with no zero-point or thermal terms, and with collinear spin and no spin–orbit coupling.", "search": "The learned potential PET-MAD-S 1.6 proposed the structures: it dropped the atom on up to ten spots of each face (or of one, where they're alike) and put it at 16 random places in the sheet, all within 2.3 Å of the defect's middle, and relaxed 15 ways through, of which 2 had their minima relaxed in DFT. The minima and tops given here were then relaxed in r²SCAN+rVV10, with every atom free and the cell fixed, the tops by a climbing elastic band. The atom was also dropped into the widest channel in r²SCAN+rVV10 itself. The path is the lowest over all those hops, which may be joined through copies by symmetry. Hops that looked far lower than the highest weren't climbed. No path was tried on which the atom stays behind in place of one of the sheet's, so a lower route may exist.", "lab_check": "The barriers are unchecked, as we found no measured one for a metal's passage through a known opening. Against related measurements, mostly on supported sheets or bulk crystals, r²SCAN+rVV10 missed two of our marks. Taking a top under the free atom's energy plus 0.3 eV as passable, it gave 4 of 5 reported outcomes (3 of them inferred with DFT's help), but not the only one that was blocked, Au at bilayer silica. For K on graphene it gave a binding 46% (0.46 eV) stronger, and a height just over 7% lower, than those on graphite, against marks of 25% and 7%. It met our marks on 6 bond lengths in graphene's holes (1.2% off on average; 4 are EXAFS fits of N-doped carbon powders) and on adatoms' sites and magnetism (5 of 6 right, but not Co's site).", "known_errors": "The search can miss a lower path or minimum. A second one, with other random starts and twice the effort, moved 5 of 58 random cases' barriers by over 0.1 eV: one down by 0.4 eV (53%), and four up by 8 to 14%. Another learned potential led DFT to a barrier over 0.1 eV lower in 2 of 27 (by 4 to 5%), and to such a deeper minimum in 1 of 28 (by 7% of its binding). Cells about twice as large moved 10 barriers by 0.05 eV on average (1.5% of their mean, but 45% of the smallest), and their binding energies by up to 7%, though the cases that depend most on the k-mesh weren't among them. In 4 cases VASP, on the same structures, differed by up to 0.02 eV in the barrier (at most 8%) and up to 0.13 eV in the binding energy (29% of that one).", "definitions": "A minimum counts if the guest has pulled none of the sheet's atoms from its place and lies within 3.1 Å of the defect's axis, or else only where no other was found. A landing is the lowest such one that an atom dropped from that side relaxed into, which can lie within the sheet, or at which the proposed paths stopped at over 0.5 Å from the middle on that side, if the way from there has the same top. A barrier is the path's top over that landing, so it leaves out the energy to get away again afterwards. The binding energy is the free atom's and the empty sheet's, less that of the deepest minimum that counts, which needn't lie on the path. A height is over the sheet's middle plane, as that lies about the atom. The solid metal is bcc Cs.", "empty_sheet": {"cell": "N36B35", "unstrained_lattice_constant_A": 2.499, "faces_are_alike": true, "widest_straight_channel_radius_to_the_nuclei_A": 1.56, "buckling_A": 0.51, "cell_moment_muB": {"r²SCAN+rVV10": 1.0, "HSE06+rVV10": 1.0, "rev-vdW-DF2": 1.0, "RPBE": 1.0}, "highest_filled_and_lowest_empty_level_from_the_upper_vacuum_eV": {"r²SCAN+rVV10": [-6.07, -4.8], "HSE06+rVV10": [-6.62, -4.47]}, "about": "This is the lowest form that was found from starts near the plain cut. One whose atoms have hopped to other sites could be lower.", "largest_move_as_the_opening_relaxed_A": 0.3}, "free_atom_moment_muB": {"r²SCAN+rVV10": 1.0, "HSE06+rVV10": 1.0, "rev-vdW-DF2": 1.0, "RPBE": 1.0}, "energies": {"barrier_from_above_eV": {"r²SCAN+rVV10": 8.1, "HSE06+rVV10": 8.25, "rev-vdW-DF2": 7.62, "RPBE": 7.28}, "binding_energy_eV": {"r²SCAN+rVV10": 4.29, "HSE06+rVV10": 4.27, "rev-vdW-DF2": 4.23, "RPBE": 3.74}, "top_over_the_free_atom_eV": {"r²SCAN+rVV10": 3.81, "HSE06+rVV10": 3.98, "rev-vdW-DF2": 3.39, "RPBE": 3.55}, "deepest_minimum_over_the_solid_metal_eV": {"r²SCAN+rVV10": -3.51}, "top_over_the_solid_metal_eV": {"r²SCAN+rVV10": 4.59}, "deepest_minimum_over_an_adatom_on_the_perfect_sheet_eV": {"r²SCAN+rVV10": -4.01, "HSE06+rVV10": -3.99, "rev-vdW-DF2": -3.93, "RPBE": -3.83}, "top_over_an_adatom_on_the_perfect_sheet_eV": {"r²SCAN+rVV10": 4.09, "HSE06+rVV10": 4.26, "rev-vdW-DF2": 3.69, "RPBE": 3.45}}, "agreement": {"barrier_from_above": "The 4 functionals span 0.97 eV (12% of r²SCAN+rVV10's value), and agree on the sign.", "binding_energy": "The 4 functionals span 0.55 eV (13% of r²SCAN+rVV10's value), and agree on the sign.", "top_over_the_free_atom": "The 4 functionals span 0.59 eV (15% of r²SCAN+rVV10's value), and agree on the sign."}, "rates": {"about": "log₁₀ of the passages a second of an atom at the upper landing, by Arrhenius's law with an assumed, and not calculated, attempt frequency of 10¹³ per second. It leaves out getting away on the far side, and the atom's leaving by easier ways.", "at_100_C": {"r²SCAN+rVV10": -96.4, "HSE06+rVV10": -98.4, "rev-vdW-DF2": -89.9, "RPBE": -85.3, "spread_in_decades": 13.1}, "at_400_C": {"r²SCAN+rVV10": -47.6, "HSE06+rVV10": -48.8, "rev-vdW-DF2": -44.0, "RPBE": -41.5, "spread_in_decades": 7.3}}, "landing_from_above": {"height_A": 2.67, "nearest_neighbours_A": {"N": [2.96, 2.97, 2.97]}, "guest_hirshfeld_moment_muB": 0.0, "guest_bader_charge_e": 0.88, "largest_move_of_a_sheet_atom_A": 0.53, "cell_moment_muB": {"r²SCAN+rVV10": 2.0, "HSE06+rVV10": 2.0, "rev-vdW-DF2": 2.0, "RPBE": 2.0}, "highest_filled_and_lowest_empty_level_from_the_upper_vacuum_eV": {"r²SCAN+rVV10": [-4.87, -2.79], "HSE06+rVV10": [-5.35, -2.47]}}, "top_of_the_path": {"height_A": 0.21, "nearest_neighbours_A": {"N": [2.46, 2.6, 2.62, 2.79, 3.27, 3.28], "B": [2.74, 2.83, 2.91, 3.17, 3.18, 3.33]}, "guest_hirshfeld_moment_muB": 0.2, "guest_bader_charge_e": 0.89, "sheet_bonds_opened": ["B–N from 1.43 to 3.94 Å"], "largest_move_of_a_sheet_atom_A": 2.3, "cell_moment_muB": {"r²SCAN+rVV10": 2.0, "HSE06+rVV10": 2.0, "rev-vdW-DF2": 2.0, "RPBE": 2.0}, "highest_filled_and_lowest_empty_level_from_the_upper_vacuum_eV": {"r²SCAN+rVV10": [-5.53, -4.34], "HSE06+rVV10": [-5.88, -4.2]}, "energy_of_bending_the_sheet_alone_eV": 6.64}, "path": {"about": "From above to below, in r²SCAN+rVV10. Energies count from the landing from above, and the images' include the smearing's entropy.", "steps": [{"minimum_eV": 0.0, "height_A": 2.67, "nearest_neighbours_A": {"N": [2.96, 2.97, 2.97]}}, {"hop": "climbed", "top_eV": 8.1, "images_height_A": [2.67, 2.71, 2.87, 2.54, 0.21, -2.21, -2.64, -2.62, -2.67], "images_eV": [0.0, 0.25, 2.58, 5.71, 8.1, 5.76, 1.82, 0.15, 0.0], "images_cell_moment_muB": [2.0, 2.0, 2.0, 2.0, 2.0, 2.0, 2.0, 2.0, 2.0]}, {"minimum_eV": 0.0, "height_A": -2.67, "nearest_neighbours_A": {"N": [2.96, 2.97, 2.97]}}], "crosses_this_far_from_the_axis_A": 0.8, "higher_paths_tops_eV": [8.5]}, "structures": {"about": "Cartesian positions in Å, from r²SCAN+rVV10, of the guest and of 24 of the sheet's atoms about its way.", "cell": [[14.996, 0.0, 0.0], [-7.498, 12.987, 0.0], [0.0, 0.0, 14.0]], "empty": ["N 1.34 -0.78 0.00", "B -1.26 2.16 0.10", "N 0.02 1.59 0.26", "N -1.25 3.62 0.09", "B 1.22 -2.18 0.00", "N 2.50 -2.89 0.01", "B 2.50 0.03 0.00", "N 3.75 -0.72 -0.01", "B 1.28 2.18 0.10", "N 2.52 1.46 0.01", "B 0.00 4.34 0.08", "N 1.26 3.63 0.08", "B 3.74 -2.16 0.00", "B 3.76 2.18 0.00", "B 2.51 4.34 0.04", "N -3.76 -0.73 -0.09", "N -2.51 -2.91 -0.08", "B -2.50 0.01 -0.10", "N -1.37 -0.81 -0.26", "B -3.75 2.16 0.00", "N -2.50 1.44 0.00", "B 0.00 -4.35 0.00", "B -1.25 -2.20 -0.10", "N -0.01 -2.91 -0.02"], "landing_from_above": ["Cs 0.00 0.01 2.81", "N 1.33 -0.77 0.27", "B -1.25 2.16 0.10", "N 0.00 1.53 0.27", "N -1.25 3.62 0.03", "B 1.24 -2.16 0.10", "N 2.50 -2.89 0.03", "B 2.49 0.00 0.10", "N 3.76 -0.72 0.03", "B 1.25 2.16 0.10", "N 2.51 1.45 0.08", "B 0.00 4.33 0.01", "N 1.25 3.62 0.03", "B 3.75 -2.17 0.00", "B 3.75 2.17 0.01", "B 2.50 4.33 -0.01", "N -3.76 -0.72 0.03", "N -2.51 -2.89 0.03", "B -2.49 0.00 0.10", "N -1.33 -0.77 0.26", "B -3.75 2.17 0.01", "N -2.51 1.45 0.08", "B 0.00 -4.33 0.01", "B -1.24 -2.16 0.10", "N 0.00 -2.90 0.08"], "top_of_the_path": ["Cs 0.60 0.60 0.42", "N 1.56 -0.94 -1.47", "B -1.45 2.42 1.38", "N -0.42 2.28 2.40", "N -1.32 3.69 0.62", "B 1.31 -2.22 -0.85", "N 2.56 -2.95 -0.73", "B 2.71 -0.04 -1.21", "N 3.91 -0.80 -0.95", "B 0.59 2.98 1.95", "N 2.65 1.36 -0.99", "B -0.07 4.41 0.53", "N 1.21 3.75 1.00", "B 3.84 -2.23 -0.76", "B 3.73 2.07 -0.44", "B 2.51 4.28 0.41", "N -3.76 -0.73 0.45", "N -2.48 -2.91 0.05", "B -2.52 0.00 0.71", "N -1.39 -0.85 0.56", "B -3.76 2.16 0.52", "N -2.52 1.48 0.95", "B 0.02 -4.31 -0.31", "B -1.22 -2.16 0.04", "N 0.03 -2.83 -0.38"]}, "run_times": ["relaxation with r²SCAN+rVV10 in our DFT code (2 atoms): 4 s on 8 vCPUs (AMD EPYC).", "starting structures, relaxed by the learned potential PET-MAD-S 1.6 (71 atoms): 75 s on 4 vCPUs (AMD EPYC).", "r²SCAN+rVV10 relaxations in our DFT code, with searches for lower electronic states, 17 runs (71 to 72 atoms): 71 to 233 s each on 16 vCPUs (AMD EPYC).", "a search for resting places and paths, by the learned potential PET-MAD-S 1.6 (72 atoms): 1,058 s on 8 vCPUs (AMD EPYC).", "r²SCAN+rVV10 climbing elastic band in our DFT code, with a search for lower electronic states at its top, 2 runs (72 atoms): 858 to 897 s each on 16 vCPUs (AMD EPYC).", "single points in our DFT code, with searches for lower electronic states, by r²SCAN+rVV10, rev-vdW-DF2, RPBE, 4 runs (1 to 72 atoms): 53 to 183 s each on 16 vCPUs (AMD EPYC).", "HSE06+rVV10 single point in our DFT code, started from r²SCAN+rVV10's, with searches for lower electronic states, 4 runs (1 to 72 atoms): 12 to 27 s each on one H200.", "single points in our DFT code, with searches for lower electronic states, by r²SCAN+rVV10 (71 atoms): 85 s on 16 vCPUs (AMD EPYC).", "r²SCAN+rVV10 relaxation of the solid metal in our DFT code (1 atoms): 27 s on 8 vCPUs (AMD EPYC)."]}